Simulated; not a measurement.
{"formula": "KPbCeCl6", "space_group": "P-31c", "property": "refractive index and optical absorption", "method": {"name": "r²SCAN+U by independent particles, moved to HSE06's gap, without excitons, local fields, phonons or spin–orbit coupling", "program": "dft", "known_error": "We have no test on magnets, and in our tests on 54 other crystals with direct gaps over 1.2 eV, it missed the refractive index measured below the gap by 3% on average."}, "notes": ["Spin–orbit coupling, which is left out, splits a partly filled f shell, and may change the gap and this spectrum markedly.", "The onsets share the error of HSE06's gap. We have no test on such magnets, and in our tests on 44 magnetic insulators of 3d metals HSE06 missed the measured gap by 0.7 eV on average.", "The remaining notes are on the crystal's structure and ground state.", "In our tests on UO₂, CeO₂ and CeF₃, the gap in r²SCAN+U was about 1 to 3 eV too narrow (against the measured gaps in Chen and Kaltsoyannis, J. Phys. Chem. C 126, 11426, 2022; Lukens et al., Chemical Science, 2023; and Itoh et al., Journal of Luminescence, 2009).", "r²SCAN+U can choose the wrong magnetic order, or give one to a crystal that really has none."], "caution": "Some of these results are doubtful; see the notes after them.", "structure": {"cell": {"a": 7.428, "c": 12.988}, "sites": [["K", "2b", 0, 0, 0], ["Pb", "2c", "1/3", "2/3", 0.25], ["Ce", "2d", "2/3", "1/3", 0.25], ["Cl", "12i", 0.0127, 0.3661, 0.6316]], "relaxed_in": "r²SCAN+U (U = 1 eV on Ce)", "starting_structure": "a calculated one from the Alexandria database"}, "values": {"refractive_index_at_long_wavelengths": 1.63, "electronic_permittivity": 2.66, "refractive_index_at_589_nm": 1.65, "refractive_index_at_589_nm_by_polarisation": {"across c": 1.66, "along c": 1.62}, "birefringence_at_long_wavelengths": 0.04, "birefringence_at_589_nm": 0.043, "abbe_number": 49, "onset_of_direct_absorption_at_1_per_μm_eV": 6.32, "onset_above_band_gap_eV": 1.46, "onset_of_direct_absorption_at_10_per_μm_eV": 7.88, "direct_absorption_at_589_nm_per_μm": 0, "efficiency_of_an_ideal_solar_cell_0.5_μm_thick_by_direct_absorption_percent": 0.0}, "ground_state": {"method": "r²SCAN+U", "program": "dft", "energy_above_hull_meV_per_atom": 43, "magnetic_order": "ferromagnetic", "kind_of_order_is_decided_in_this_method": false}, "notes_on_the_results": {"notes": ["Every transition is moved up by 2.68 eV, which makes the least direct gap 4.86 eV, as in HSE06. That is also its band gap.", "The transition across r²SCAN+U's least direct gap, at M, is forbidden or nearly so: its Kane energy 2|p|²/m is under 0.01 eV. No transition at that point up to 3.0 eV higher has a mean Kane energy of 1 eV.", "Direct absorption that is under 1 per μm, but can still matter in a thick piece, begins at the least direct gap of 4.86 eV.", "The polarisations' onsets lie close together: their spread, from where one reaches 1 per μm to where all do, is 0.06 eV.", "Up to 12 eV, the mean ε₂, smoothed by 0.1 eV, has 6 peaks, of which the lowest in energy and the most prominent are 0.23 at 6.5 eV, 5.4 at 8.1 eV, 6.7 at 9.3 eV and 4.9 at 11.4 eV.", "The shift exceeds the gap that it corrects, so the strength of the absorption near the edge is uncertain. Where that absorption is strong, the index is uncertain too, even at long wavelengths. In a magnet one shift for all transitions is crude, and those within an ion's own shell, which colour many such crystals, are missing. With Pb, spin–orbit coupling could lower the edge by anything from almost nothing to about 1.2 eV, and no value from this spectrum is corrected for that. If p, d or f levels of Pb form a band edge, spin–orbit coupling mixes them, which can brighten a weak or forbidden transition, though not one that parity forbids. r²SCAN+U misplaces the f levels of Ce, so the transitions from or to them are unreliable.", "The remaining notes are on the crystal's structure and ground state.", "The magnetic order is undecided, since the lowest states are too close to rank with confidence. The spins lie 7.4 Å or more apart and hardly couple, so they would be paramagnetic at all but the lowest temperatures."]}, "run_times": {"this_property": ["HSE06 single point with band energies (18 atoms, 18 k-points, bands at 2 k-points, spin-polarised): 5.2 min on 16 vCPUs (Intel Xeon).", "r²SCAN+U single point with independent-particle optics, 2 runs (18 atoms, 75 k-points, spin-polarised): 57 s (1 k-point for the optics, 61 empty bands) and 17 min (130 empty bands, k·p interpolation between the k-points) on 16 vCPUs (Intel Xeon).", "Together these used 6.3 vCPU-hours."]}}